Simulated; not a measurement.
{"formula": "RbMgF3", "space_group": "P6_3/mmc", "property": "band gap", "method": {"name": "HSE06, without phonons or spin–orbit coupling, but for the values that name the coupling", "program": "dft"}, "values": {"band_gap_eV": 9.3, "gap_type": "direct", "valence_top_at": "Γ", "conduction_bottom_at": "Γ", "least_direct_gap_eV": 9.3, "band_gap_with_spin_orbit_eV": 9.3}, "structure": {"cell": {"a": 5.827, "c": 14.191}, "sites": [["Rb", "2b", 0, 0, 0.25], ["Rb", "4f", "1/3", "2/3", 0.0977], ["Mg", "2a", 0, 0, 0], ["Mg", "4f", "1/3", "2/3", 0.6528], ["F", "6h", 0.5202, 0.0404, 0.25], ["F", "12k", 0.1659, 0.3318, 0.5797]], "relaxed_in": "r²SCAN", "starting_structure": "a calculated one from the Materials Project"}, "ground_state": {"method": "r²SCAN", "program": "dft", "energy_above_hull_meV_per_atom": 0, "band_gap_eV": 8.0, "magnetic_order": "none"}, "notes_on_the_results": {"notes": ["Spin–orbit coupling doesn't change the gap in r²SCAN on this structure, and so is taken not to change HSE06's."], "on_the_method": {"known_error": "In our tests on 19 halides to which it gave over 6 eV, HSE06 was 2 eV narrower than the measured gap on average."}}, "run_times": {"this_property": ["HSE06 single point with band energies (30 atoms, 32 k-points, bands at 2 k-points): 40 s on 16 vCPUs (AMD EPYC).", "r²SCAN+SOC single point with band energies (30 atoms, 32 k-points, with a search for the band edges over many further k-points): 16 s on 16 vCPUs (AMD EPYC).", "Together these used 15 vCPU-minutes.", "Of these, the runs added for a study of the band edges with spin–orbit coupling (methods run: r²SCAN+SOC) used 4.3 vCPU-minutes.", "A calculation may also rest on runs that weren't added for it."]}}